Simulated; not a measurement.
{"formula": "ZnTa2O6", "space_group": "P4_2/mnm", "property": "Raman spectrum", "method": {"name": "harmonic modes at Γ, from force constants, Born charges and Raman tensors by perturbation theory in r²SCAN, with Placzek's formula for a powder's areas at 532 nm and 300 K, off resonance", "program": "The DFT code, with our own scripts for the modes, their symmetries and their areas", "known_error": "In our tests on 40 insulators, half of 110 measured Raman lines were met within 1.4%, and nine in ten within 7%; the line of largest area was the one that is measured strongest in 8 of 10 crystals (whose spectra we took from memory), and no efficiency was set against a measured one."}, "notes": ["Strongest means of largest area. Widths aren't calculated, and a narrow line may stand taller.", "Only a few kinds of bond are examined in naming a mode's motion, so it may also stretch others.", "The values leave out spin–orbit coupling.", "The remaining notes are on the crystal's structure and ground state.", "In a wide-gap oxide of Ti, V, Nb, Ta, Mo or W, the gap in r²SCAN is typically 0 to 15% below the measured edge of absorption, by our tests."], "structure": {"cell": {"a": 4.739, "c": 9.188}, "sites": [["Zn", "2a", 0, 0, 0], ["Ta", "4e", 0, 0, 0.332], ["O", "4f", 0.3109, 0.3109, 0], ["O", "8j", 0.2957, 0.2957, 0.323]], "relaxed_in": "r²SCAN", "starting_structure": "a calculated one from the Materials Cloud three-dimensional crystals database, as copied in the data set Massive Atomic Diversity"}, "values": {"lines_allowed_by_symmetry": 16, "strongest_line_cm-1": 678, "strongest_line_percent_of_area": 32, "strongest_line_efficiency_1e-9_per_cm_per_sr": 310, "total_efficiency_1e-9_per_cm_per_sr": 970, "lines": [{"frequency_cm-1": 28, "symmetry": "Eg", "area_percent_of_strongest": null, "kinetic_energy_and_motion": "Ta 99%"}, {"frequency_cm-1": 132, "symmetry": "B1g", "area_percent_of_strongest": 1, "kinetic_energy_and_motion": "O 100%"}, {"frequency_cm-1": 168, "symmetry": "Eg", "area_percent_of_strongest": 47, "kinetic_energy_and_motion": "Ta 54%, O 46%"}, {"frequency_cm-1": 210, "symmetry": "B2g", "area_percent_of_strongest": 2, "kinetic_energy_and_motion": "Ta 86%"}, {"frequency_cm-1": 231, "symmetry": "Eg", "area_percent_of_strongest": "<1", "kinetic_energy_and_motion": "O 59%, Ta 41%"}, {"frequency_cm-1": 240, "symmetry": "A1g", "area_percent_of_strongest": 9, "kinetic_energy_and_motion": "Ta 99%"}, {"frequency_cm-1": 323, "symmetry": "B1g", "area_percent_of_strongest": 11, "kinetic_energy_and_motion": "O 100%"}, {"frequency_cm-1": 380, "symmetry": "Eg", "area_percent_of_strongest": 55, "kinetic_energy_and_motion": "O 94%; stretches Zn–O"}, {"frequency_cm-1": 445, "symmetry": "Eg", "area_percent_of_strongest": 4, "kinetic_energy_and_motion": "O 100%; stretches Ta–O"}, {"frequency_cm-1": 451, "symmetry": "A1g", "area_percent_of_strongest": 44, "kinetic_energy_and_motion": "O 99%; stretches Zn–O"}, {"frequency_cm-1": 513, "symmetry": "B2g", "area_percent_of_strongest": "<1", "kinetic_energy_and_motion": "O 93%; stretches Zn–O"}, {"frequency_cm-1": 567, "symmetry": "Eg", "area_percent_of_strongest": 16, "kinetic_energy_and_motion": "O 100%; stretches Ta–O"}, {"frequency_cm-1": 640, "symmetry": "A1g", "area_percent_of_strongest": 25, "kinetic_energy_and_motion": "O 100%; stretches Ta–O"}, {"frequency_cm-1": 678, "symmetry": "B2g", "area_percent_of_strongest": "<1", "kinetic_energy_and_motion": "O 94%; stretches Ta–O and Zn–O"}, {"frequency_cm-1": 678, "symmetry": "A1g", "area_percent_of_strongest": 100, "kinetic_energy_and_motion": "O 100%; stretches Zn–O and Ta–O"}, {"frequency_cm-1": 890, "symmetry": "B2g", "area_percent_of_strongest": "<1", "kinetic_energy_and_motion": "O 99%; stretches Ta–O"}], "optical_modes_by_where_symmetry_allows_them": {"Raman": "4A1g + 2B1g + 4B2g + 6Eg", "infrared": "4A2u + 8Eu", "neither Raman nor infrared": "A1u + 2A2g + 5B1u + B2u"}, "mean_electronic_permittivity": 5.1}, "ground_state": {"method": "r²SCAN", "program": "dft", "energy_above_hull_meV_per_atom": 7, "magnetic_order": "none"}, "notes_on_the_results": {"notes": ["Its lines under 50 cm⁻¹ aren't counted among the strongest, in the shares or in the efficiencies. They lie close to the laser's own line, and their areas go nearly as the inverse square of an unsure frequency. As calculated, and in percent of the strongest line above 50 cm⁻¹, the area is 22 at 28 cm⁻¹.", "In the vibration at 678 cm⁻¹, with the largest move of an atom taken as 0.1 Å, the first-order changes of length include 0.00 to +0.07 Å for Ta–O (1.98 to 2.00 Å long, and changing most at 2.00) and −0.10 to −0.01 Å for Zn–O (2.08 to 2.13 Å long, and changing most at 2.08).", "A separate calculation of its harmonic spectrum, by frozen waves, found no imaginary mode at its own wavevectors.", "The remaining notes are on the crystal's structure and ground state.", "The crystal lies 7 meV per atom above another structure of this formula, a measured one (COD 2002311) in space group Pbcn."]}, "run_times": {"this_property": ["r²SCAN DFPT Γ-point phonons, permittivity and Born charges with their ground state (18 atoms, 75 k-points, further k-points of its own for the field's response): 22 s on 16 vCPUs (AMD EPYC).", "r²SCAN DFPT Raman tensors and χ⁽²⁾ with their ground state (18 atoms, 32 k-points, 75-point k-mesh for the density and further k-points of its own for the field's response): 78 s on 16 vCPUs (AMD EPYC).", "Together these used 27 vCPU-minutes."]}}